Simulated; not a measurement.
{"material": "ZnS with Mg on 4.17% of the cation sites, stress-free", "wanted": "its permittivity, stiffness and piezoelectric constants", "series": ["Wurtzites with 2 Mg on cation sites, in a cell of 48 formula units, stress-free: the host changes", "ZnS with 2 X on cation sites, in a cell of 48 formula units, stress-free: the element X changes", "ZnS with n Mg on cation sites, in a cell of 48 formula units, stress-free: the number n changes"], "method": "Plane-wave PAW DFT in our DFT code, at 0 K, in a neutral periodic cell of 48 formula units, Zn46Mg2S48, with a smooth cutoff centred at 570 eV (510 in HSE06). Structures were searched with the learned potential PET-MAD, and relaxed on the forces of r²SCAN+rVV10. The cations are in one fixed quasi-random arrangement. The cell's a and c are relaxed, and it keeps its hexagonal shape. Values in r²SCAN, PBEsol, LDA and HSE06 are each relaxed again in that functional, on its own lattice. Gaps are between the last filled and the first empty level on four k-points that include Γ, after a search for lower electronic states. Optical permittivities and Born charges are by perturbation theory, on k-points that our DFT code refines. The ions' harmonic response, the stiffness and the Berry phases are by finite differences on a shifted 2×2×2 k-mesh, and in HSE06 on those four points.", "definitions": "Permittivities are relative and at fixed strain, stiffnesses are at fixed field, and piezoelectric constants are the proper ones. All are those of one domain, with no part from moving walls, hopping defects or a change of phase. Axis 3 is c, from a cation to the anion that it bonds along c, and the tensors are averaged about it. d33f = e33/C33 and e31f = e31 − e33·C13/C33 are a clamped film's, kt² = e33²/(e33² + ε₀·ε33·C33), and the sound speed is the longitudinal one at open circuit. The effective polar frequency is that at which one vibration with all the Born charges' strength would give the ions' part of the permittivity. The shifts are means along axis 3, for a field or a strain along it, and linearity is tested only there. Coordinations are Hoppe's effective ones.", "known_errors": ["Mean errors of r²SCAN+rVV10 against measurements at room temperature, with marks that were set beforehand: undoped wurtzites' stiffness, 5% on 15 values (mark 10%); undoped wurtzites' piezoelectric constants, 17% on 6 values (mark 20%); undoped wurtzites' static permittivity, 8% on 5 values (mark 15%); d33 in wurtzite alloys other than AlScN, 57% on 4 values (mark 30%), which misses; their gain in d33, 37% on 6 changes with doping (mark 50%); wurtzites' optical permittivity, 12% on 11 values (mark 10%) and 37% on 5 changes with doping (mark 50%), which misses.", "Most alloys' measured values are films' or resonators', and laboratories differ by up to about half, so that error may not all be the method's. Strained films, GaN's piezoelectric constants and hosts other than AlN, GaN and ZnO weren't checked against measurements.", "Against denser k-meshes, in three alloys, the semilocal permittivities, stiffnesses and e33 moved by 0.2% at most, and the shears' e by under 2%.", "In 8 polar cells VASP, along our DFT code's patterns of shifts, differed on average by 12.6% in the ions' part of ε33, 1.2% in e33 and 0.3% in C33.", "In 12 nitride alloys, the standard deviation between two or three quasi-random arrangements was 0 to 8% in e33, 1 to 12% in d33f and 0 to 5% in ε33."], "phases": {"wurtzite": {"static_permittivity_33": {"r²SCAN+rVV10": 8.55, "r²SCAN": 8.67, "PBEsol": 9.12, "LDA": 8.91, "HSE06": 8.54}, "static_permittivity_11": {"r²SCAN+rVV10": 8.07, "r²SCAN": 8.16, "PBEsol": 8.58, "LDA": 8.41, "HSE06": 8.02}, "optical_permittivity_33": {"r²SCAN+rVV10": 5.43, "r²SCAN": 5.38, "PBEsol": 6.02, "LDA": 6.12, "HSE06": 5.1}, "optical_permittivity_11": {"r²SCAN+rVV10": 5.32, "r²SCAN": 5.27, "PBEsol": 5.9, "LDA": 5.99, "HSE06": 5.01}, "e33_C_per_m2": {"r²SCAN+rVV10": 0.23, "r²SCAN": 0.18, "PBEsol": 0.19, "LDA": 0.22, "HSE06": 0.18}, "e31_C_per_m2": {"r²SCAN+rVV10": -0.18, "r²SCAN": -0.15, "PBEsol": -0.16, "LDA": -0.18, "HSE06": -0.14}, "e15_C_per_m2": {"r²SCAN+rVV10": -0.14, "r²SCAN": -0.11, "PBEsol": -0.11, "LDA": -0.12, "HSE06": -0.1}, "d33_pm_per_V": {"r²SCAN+rVV10": 2.5, "r²SCAN": 2.0, "PBEsol": 2.2, "LDA": 2.3, "HSE06": 2.1}, "d31_pm_per_V": {"r²SCAN+rVV10": -1.6, "r²SCAN": -1.3, "PBEsol": -1.4, "LDA": -1.5, "HSE06": -1.3}, "d15_pm_per_V": {"r²SCAN+rVV10": -4.8, "r²SCAN": -3.9, "PBEsol": -3.9, "LDA": -4.0, "HSE06": -3.6}, "d33f_pm_per_V": {"r²SCAN+rVV10": 1.52, "r²SCAN": 1.24, "PBEsol": 1.33, "LDA": 1.36, "HSE06": 1.26}, "e31f_C_per_m2": {"r²SCAN+rVV10": -0.25, "r²SCAN": -0.21, "PBEsol": -0.22, "LDA": -0.24, "HSE06": -0.19}, "thickness_coupling_kt2_percent": {"r²SCAN+rVV10": 0.5, "r²SCAN": 0.3, "PBEsol": 0.3, "LDA": 0.4, "HSE06": 0.3}, "C33_GPa": {"r²SCAN+rVV10": 152, "r²SCAN": 148, "PBEsol": 146, "LDA": 159, "HSE06": 140}, "C11_GPa": {"r²SCAN+rVV10": 127, "r²SCAN": 125, "PBEsol": 123, "LDA": 134, "HSE06": 121}, "C12_GPa": {"r²SCAN+rVV10": 62, "r²SCAN": 58, "PBEsol": 59, "LDA": 65, "HSE06": 56}, "C13_GPa": {"r²SCAN+rVV10": 48, "r²SCAN": 45, "PBEsol": 46, "LDA": 51, "HSE06": 43}, "C44_GPa": {"r²SCAN+rVV10": 28, "r²SCAN": 29, "PBEsol": 28, "LDA": 30, "HSE06": 28}, "sound_speed_along_c_km_per_s": {"r²SCAN+rVV10": 6.11, "r²SCAN": 6.07, "PBEsol": 5.97, "LDA": 6.14, "HSE06": 5.96}, "gap_eV": {"r²SCAN+rVV10": 2.82, "r²SCAN": 2.82, "PBEsol": 2.19, "LDA": 2.23, "HSE06": 3.4}, "lattice_constants_A": {"r²SCAN+rVV10": [3.8, 6.236], "r²SCAN": [3.816, 6.259], "PBEsol": [3.792, 6.22], "LDA": [3.748, 6.156], "HSE06": [3.842, 6.287]}, "what_explains_them_in_r²SCAN+rVV10": {"c_over_a": 1.641, "mean_u": 0.3742, "least_and_most_buckling_of_a_column_A": [0.74, 0.79], "volume_per_cation_site_A3": 38.99, "density_g_per_cm3": 4.077, "by_element": {"Zn": {"coordination": 4.0, "bond_A": 2.327, "bader_charge_e": 0.97, "born_charge_11_33_e": [1.92, 2.01], "shift_against_S_pm_per_MV_per_cm": 0.33, "shift_against_S_pm_per_percent_of_strain": 1.1}, "Mg": {"coordination": 4.0, "bond_A": 2.413, "bader_charge_e": 1.67, "born_charge_11_33_e": [1.93, 2.05], "shift_against_S_pm_per_MV_per_cm": 0.33, "shift_against_S_pm_per_percent_of_strain": 1.88}, "S": {"coordination": 4.0, "bond_A": 2.33, "bader_charge_e": -1.0, "born_charge_11_33_e": [-1.92, -2.02]}}, "effective_polar_frequency_11_33_per_cm": [284, 280], "ions'_part_of_the_permittivity_33": {"linear": 3.12, "between fields of ±1 MV/cm": 3.12}, "with_the_ions_clamped": {"e33_C_per_m2": -0.71, "C33_GPa": 184}, "ions'_part_of_e33_C_per_m2": {"linear": 0.94, "between strains of ±0.5%": 0.94}}}}, "changes": {"from": "ZnS, stress-free", "the wurtzite phase's static permittivity along c": {"r²SCAN+rVV10": -0.08, "r²SCAN": -0.09, "PBEsol": -0.08, "LDA": -0.08, "HSE06": -0.07, "methods_agree_on_the_sign": "yes"}, "the wurtzite phase's e33, in C/m²": {"r²SCAN+rVV10": 0.02, "r²SCAN": 0.02, "PBEsol": 0.02, "LDA": 0.03, "HSE06": 0.02, "methods_agree_on_the_sign": "yes"}, "the wurtzite phase's d33 with its plane clamped, in pm/V": {"r²SCAN+rVV10": 0.17, "r²SCAN": 0.18, "PBEsol": 0.2, "LDA": 0.19, "HSE06": 0.18, "methods_agree_on_the_sign": "yes"}, "the wurtzite phase's thickness coupling kt², in %": {"r²SCAN+rVV10": 0.1, "r²SCAN": 0.1, "PBEsol": 0.1, "LDA": 0.1, "HSE06": 0.1, "methods_agree_on_the_sign": "too close to tell"}, "the wurtzite phase's C33, in GPa": {"r²SCAN+rVV10": -3, "r²SCAN": -4, "PBEsol": -4, "LDA": -5, "HSE06": -3, "methods_agree_on_the_sign": "yes"}}, "r²SCAN+rVV10_structure_of_the_wurtzite_phase": {"cell_A": [[11.399, 0.0, 0.0], [0.0, 13.163, 0.0], [0.0, 0.0, 12.472]], "fractional_positions": {"Zn": "0.9998 0.0004 0.9998; 0.1661 0.2506 0.9998; 0.0009 0.1670 0.2505; 0.1664 0.4175 0.2499; 0.9989 0.0000 0.5001; 0.1657 0.2524 0.5002; 0.0002 0.1668 0.7497; 0.1666 0.4170 0.7500; 0.9999 0.4999 0.0002; 0.1665 0.7492 0.9999; 0.0009 0.6666 0.2501; 0.1653 0.9157 0.2483; 0.9989 0.4997 0.5001; 0.1652 0.7480 0.5000; 0.0003 0.6664 0.7498; 0.1660 0.9161 0.7518; 0.3330 0.0002 0.0005; 0.5003 0.2502 0.9999; 0.3323 0.1684 0.2486; 0.4993 0.4148 0.2500; 0.5008 0.2520 0.5000; 0.3331 0.1676 0.7516; 0.4996 0.4164 0.7499; 0.3332 0.4999 0.0003; 0.4988 0.7501 0.9982; 0.3320 0.6665 0.2505; 0.4998 0.9177 0.2484; 0.3334 0.5001 0.4998; 0.5007 0.7486 0.5019; 0.3329 0.6663 0.7497; 0.5006 0.9169 0.7517; 0.6671 0.0005 0.0001; 0.8336 0.2496 0.0000; 0.6667 0.1666 0.2502; 0.8342 0.4144 0.2499; 0.6679 0.0000 0.5000; 0.8334 0.2493 0.5000; 0.6666 0.1667 0.7499; 0.8339 0.4160 0.7501; 0.6668 0.4985 0.9983; 0.8346 0.7508 0.9983; 0.8348 0.9186 0.2500; 0.6677 0.4988 0.5021; 0.8341 0.7507 0.5019; 0.6669 0.6665 0.7505; 0.8335 0.9174 0.7498", "Mg": "0.3332 0.0002 0.4987; 0.6669 0.6664 0.2488", "S": "0.0007 0.0014 0.1864; 0.1659 0.2513 0.1865; 0.0005 0.1667 0.4374; 0.1660 0.4183 0.4368; 0.0004 0.0001 0.6871; 0.1667 0.2504 0.6872; 0.0002 0.1667 0.9366; 0.1666 0.4170 0.9369; 0.9994 0.5000 0.1871; 0.1666 0.7492 0.1865; 0.9987 0.6657 0.4371; 0.1608 0.9131 0.4347; 0.9998 0.4999 0.6869; 0.1665 0.7500 0.6869; 0.0003 0.6661 0.9365; 0.1663 0.9162 0.9384; 0.3321 0.0010 0.1879; 0.5001 0.2490 0.1866; 0.3331 0.1733 0.4349; 0.5008 0.4180 0.4370; 0.3331 0.0002 0.6927; 0.4999 0.2499 0.6871; 0.3331 0.1672 0.9383; 0.4993 0.4165 0.9366; 0.3336 0.4998 0.1873; 0.4941 0.7525 0.1843; 0.3335 0.6668 0.4375; 0.5057 0.9133 0.4348; 0.3333 0.4999 0.6867; 0.4999 0.7502 0.6886; 0.3328 0.6661 0.9363; 0.5003 0.9173 0.9381; 0.6672 0.0003 0.1868; 0.8340 0.2484 0.1869; 0.6664 0.1667 0.4372; 0.8333 0.4156 0.4370; 0.6665 0.0001 0.6870; 0.8334 0.2496 0.6868; 0.6667 0.1669 0.9368; 0.8341 0.4160 0.9367; 0.6669 0.4935 0.1846; 0.8392 0.7536 0.1846; 0.6679 0.6656 0.4428; 0.8335 0.9167 0.4370; 0.6669 0.4994 0.6887; 0.8337 0.7504 0.6885; 0.6669 0.6665 0.9379; 0.8334 0.9175 0.9365"}}, "run_times": ["one phase's search with PET-MAD, and its r²SCAN+rVV10 relaxations in our DFT code, 2 runs (96 atoms): 166 to 176 s each on 8 vCPUs (Intel Xeon).", "r²SCAN+rVV10 relaxations and responses to fields and strains, for 1 phase, in our DFT code (96 atoms): 5,553 s on 16 vCPUs (AMD EPYC).", "the phases relaxed again in r²SCAN, in our DFT code, with steps from PET-MAD (96 atoms): 78 s on 8 vCPUs (Intel Xeon).", "r²SCAN relaxations and responses to fields and strains, for 1 phase, in our DFT code (96 atoms): 7,542 s on 16 vCPUs (Intel Xeon).", "the phases relaxed again in PBEsol, in our DFT code, with steps from PET-MAD (96 atoms): 90 s on 8 vCPUs (Intel Xeon).", "PBEsol relaxations and responses to fields and strains, for 1 phase, in our DFT code (96 atoms): 5,642 s on 16 vCPUs (AMD EPYC).", "the phases relaxed again in LDA, in our DFT code, with steps from PET-MAD (96 atoms): 70 s on 8 vCPUs (Intel Xeon).", "LDA relaxations and responses to fields and strains, for 1 phase, in our DFT code (96 atoms): 5,309 s on 16 vCPUs (Intel Xeon).", "HSE06 relaxations and responses to fields and strains, for 1 phase, in our DFT code (96 atoms): 355 s on one H100."]}